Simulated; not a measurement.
{"step": "AlH(Cp)* → AlH* + (Cp)*", "abbreviations": {"Cp": "cyclopentadienyl, C5H5"}, "face": "θ-CuAl₂(101)", "about": "Part of a network of reactions for the thermal atomic layer deposition of CuAl2 on itself. The slab was cut from the crystal at rev-vdW-DF2's lattice (a = 6.044, c = 4.870 Å), and is 6.3 Å thick, with its lowest 42% of atoms held and Al and Cu outermost. In rev-vdW-DF2 its surface energy is 20% above that of the lowest face that was tried, (001), at chemical potentials midway between those of the film's equilibria with its two neighbouring solids. In rev-vdW-DF2's tests of this slab with Cl, CO and an adatom, a finer k-mesh than the energies' moved an energy of adsorption by up to 0.03 eV (2.5%), a wider cell (where the site was the same) by 0.01 eV (1.1%), and more held layers by 0.11 eV (10.4%), where the percentages are of those energies' mean size. By rev-vdW-DF2's static energies this ending would take up more Al even at the film's Al-poor limit, so a lone fragment here binds to a face that would probably be partly covered. The film is taken to be this form of the crystal, though it may grow in another, or be amorphous.", "method": "Plane-wave PAW DFT in our DFT code. rev-vdW-DF2 made the structures and vibrations, from starts that learned potentials proposed, and r²SCAN+rVV10, optB88-vdW and RPBE are single points on those structures. optB88-vdW is close kin to rev-vdW-DF2, so their agreement shows little, and RPBE has no dispersion, so it binds large fragments too weakly. A star marks what is adsorbed. Each fragment is alone in its cell on a clean face, where a film that grows is crowded and rough. Energies are electronic, with no zero-point energy unless they say so. The slab is Al48Cu24, with its lowest 30 atoms held, in a cell of 1.41 nm² by 22.5 Å, with a dipole correction. Its k-mesh is 2×2 shifted for structures and 3×3 shifted for energies, which are extrapolated from a Gaussian smearing of 0.2 eV. Each energy had a search for lower electronic states. rev-vdW-DF2's also tested for a magnet, and the other methods have spin only where it found one. Wavenumbers are with the slab held still, so by the reduced mass the stretch of a bond to one of its atoms is too low, by up to about half where that atom is much the lighter. Reactants and products are each at their lowest found, and apart, from runs that aren't among those timed here. Atoms count as bonded within 1.22 times the sum of their covalent radii plus 0.1 Å, and hollows of different stacking aren't told apart.", "search": "The learned potential PET-MAD began 32 scans, and refined the lowest, which it also tried at 24 other places. Another learned potential climbed from 32 copies of the lowest tops. DFT tried 2 of the lowest paths, and a lower one may exist. Moves between sites and conformers are taken to be faster than the step. One calculator jumped between all these structures, which is the likely cause of any warning on its trajectory's energy.", "known_errors": ["Against 15 barriers of small molecules on Ru, Rh, Ir and NiAl, derived from measurements (three are those of functionals that match molecular beams, one of them RPBE), the mean absolute error was 0.41 eV (46% of the mean size) in rev-vdW-DF2, 0.50 (55%) in r²SCAN+rVV10, 0.35 (39%) in optB88-vdW and 0.16 (18%) in RPBE. On average rev-vdW-DF2 put the 7 from the gas 0.56 eV (77%) too low, the 5 splittings on the surface 0.29 eV (31%) too low and the 3 recombinations 0.28 eV (22%) too high. In rev-vdW-DF2, 29 differences between them of over 0.2 eV (0.87 on average) were 58% off, and 86% had the right sign. So rev-vdW-DF2 missed our pass mark (0.2 eV and 25%, with differences under 50% off and 85% right in sign). RPBE met it. Trends between faces are barely tested. No measured case had a halogen, a precursor or a large ligand, or was on Mo or a silicide.", "In all 26 whole reactions that were checked against tabulated enthalpies (of metal halides, carbonyls and RuO₄), all four methods put the way from the gaseous precursor to the film too far uphill, by a mean 1.6 to 1.9 eV a molecule (47% to 57% of the mean size). Their spread doesn't show this error, and how it's shared among the steps is unknown.", "A random 162 steps were searched again on PET-MAD alone, about three times as hard and from another seed. In rev-vdW-DF2 its top was over 0.1 eV lower (about 14% of a typical barrier) in 24, and that much higher in 11. Only 10 of the lower ones were converged saddles that lead to the products, and those were at most 0.5 eV lower.", "As a test of the program alone, VASP made r²SCAN+rVV10 single points on the same structures for 1099 steps of smaller fragments without spin. Its barriers differed from our DFT code's by a mean 0.004 eV (0.6% of their mean size), and by at most 0.03."], "outcome": "The top is a saddle that was converged on DFT's forces, with a negative curvature along its mode. DFT relaxations from its two sides gave the structures before and after it. Those could stop at 0.05 eV/Å, so either may be a shelf and no true minimum. It's the highest point of a path of several stages, not all of which DFT followed.", "top_above_the_reactants_eV": {"rev-vdW-DF2": 0.65, "r²SCAN+rVV10": 0.59, "optB88-vdW": 0.72, "RPBE": 1.0, "range": "0.41 eV, 55% of their mean size (0.13 eV without RPBE)"}, "reaction_energy_eV": {"rev-vdW-DF2": 0.23, "r²SCAN+rVV10": 0.13, "optB88-vdW": 0.28, "RPBE": 0.5, "range": "0.37 eV, 130% of their mean size (0.15 eV without RPBE)", "signs": "agree"}, "rates": {"about": "By transition-state theory, at kT/h over the highest in free energy of the top and the two sides, with no tunnelling, diffusion or count of equivalent paths. Where two fragments meet, a constant is per site, and is to be multiplied by both coverages. The adsorbate's atoms vibrate harmonically on a rigid slab, with imaginary modes and those under 50 cm⁻¹ raised to that, which understates the entropy of what is loosely bound.", "°C": [200, 300, 400], "forward": {"rev-vdW-DF2_zero_point_change_to_the_top_eV": -0.05, "rev-vdW-DF2_prefactor_over_the_top_at_300_°C_per_s": "7.6e+11", "log10_rate_constant_per_s": {"rev-vdW-DF2": [5.5, 6.6, 7.4], "r²SCAN+rVV10": [6.1, 7.1, 7.8], "optB88-vdW": [4.8, 6.0, 6.9], "RPBE": [1.8, 3.6, 4.8], "range": [4.3, 3.5, 3.0], "range_without_RPBE": [1.3, 1.1, 0.9]}}, "backward": {"rev-vdW-DF2_zero_point_change_to_the_top_eV": -0.01, "rev-vdW-DF2_prefactor_over_the_top_at_300_°C_per_s": "7.2e+11", "log10_rate_constant_per_s": {"rev-vdW-DF2": [7.6, 8.3, 8.8], "r²SCAN+rVV10": [7.1, 7.9, 8.5], "optB88-vdW": [7.3, 8.1, 8.6], "RPBE": [6.7, 7.6, 8.2], "range": [0.9, 0.7, 0.6], "range_without_RPBE": [0.5, 0.4, 0.3]}}}, "in_rev-vdW-DF2": {"apart": {"AlH(Cp)*": "Al to 1 Al and 1 Cu; H to 1 Al", "AlH*": "Al to 5 Al and 1 Cu", "(Cp)*": "C to 1 Al; C to 1 Cu"}, "along_the_path": {"before": {"eV_against_the_top_on_the_structures_mesh": -0.02, "parting_Al1–C4_Å": 2.19, "bonded": "Al to 4 Al and 1 Cu; C to 1 Cu; C to 1 Al; H to 1 Al"}, "top": {"eV_against_the_top_on_the_structures_mesh": 0.0, "parting_Al1–C4_Å": 2.44, "bonded": "Al to 4 Al and 1 Cu; C to 1 Cu; C to 1 Al; H to 1 Al"}, "after": {"eV_against_the_top_on_the_structures_mesh": -0.32, "parting_Al1–C4_Å": 3.67, "bonded": "Al to 5 Al and 1 Cu; C to 1 Al; H to 1 Al"}}, "at_the_top": {"bonds_to_the_slab_Å": {"Al1–Al(s)": [2.63, 2.73, 2.82, 3.0], "Al1–Cu(s)": [2.64], "C6–Cu(s)": [2.32], "C8–Al(s)": [2.29], "H12–Al(s)": [1.79]}, "own_bonds_Å": {"Al1–C4": 2.44, "C2–C4": 1.44, "C4–C6": 1.44, "C6–C8": 1.45, "C2–C10": 1.38, "C8–C10": 1.45, "Al1–H12": 1.71}, "bader_charge_e": -0.59, "bader_charges_e": {"Al1": 0.94, "C2": -0.04, "C4": -0.29, "C6": -0.12, "C8": -0.4, "C10": -0.09}, "work_function_eV": {"clean": 4.6, "with_it": 4.1}, "d_band_centre_of_the_bonded_atoms_when_clean_eV": -3.3, "largest_move_of_a_slab_atom_Å": 0.51, "wavenumbers_cm-1": "85i 64 87 107 146 185 190 221 230 565 576 654 669 703 729 755 816 839 867 964 967 978 1025 1044 1084 1220 1286 1306 1310 1379 1432 3033 3046 3103 3115 3123", "structure_Å": "Al1 0.00 0.00 0.82; C2 -1.93 2.01 2.48; H3 -1.16 2.73 2.72; C4 -1.74 0.58 2.42; H5 -1.04 0.05 3.07; C6 -3.01 0.00 2.05; H7 -3.30 -1.01 2.32; C8 -3.96 1.08 1.90; H9 -5.02 0.91 2.14; C10 -3.25 2.31 2.19; H11 -3.69 3.31 2.17; H12 -0.64 -1.56 1.12; Al(s) 0.56 -0.34 -1.93; Al(s) -1.41 1.33 -0.96; Cu(s) 2.42 -0.35 -0.17; Al(s) 1.52 2.10 -0.05; Al(s) -1.78 -2.25 -0.08; Cu(s) -3.39 -0.36 -0.22; Al(s) -4.73 1.90 -0.09"}}, "run_times": ["a search for a fragment's poses with the learned potential PET-MAD (84 atoms): 837 s on 16 vCPUs (Intel Xeon).", "a search for a step's saddles with the learned potential PET-MAD (84 atoms): 2,192 s on 16 vCPUs (AMD EPYC).", "rev-vdW-DF2 search for a saddle and its ends in our DFT code, with the learned potential PET-MAD choosing the steps (84 atoms): 2,351 s on 16 vCPUs (Intel Xeon).", "rev-vdW-DF2 relaxation of a slab in our DFT code (72 atoms): 53 s on 16 vCPUs (Intel Xeon).", "rev-vdW-DF2 single point on a slab in our DFT code, with a search for lower electronic states, 3 runs (72 to 84 atoms): 18 to 288 s each on 16 vCPUs (AMD EPYC, Intel Xeon).", "r²SCAN+rVV10 single point on a slab in our DFT code, with a search for lower electronic states, 2 runs (72 to 84 atoms): 152 to 223 s each on 16 vCPUs (Intel Xeon).", "optB88-vdW single point on a slab in our DFT code, with a search for lower electronic states, 2 runs (72 to 84 atoms): 28 to 64 s each on 16 vCPUs (AMD EPYC, Intel Xeon).", "RPBE single point on a slab in our DFT code, with a search for lower electronic states, 2 runs (72 to 84 atoms): 21 to 49 s each on 16 vCPUs (AMD EPYC, Intel Xeon).", "searches for saddles and their ends with a learned potential, and not DFT (84 atoms): 36 s on one shared H100.", "rev-vdW-DF2 force constants of an adsorbate by finite differences in our DFT code, 2 runs (84 atoms): 398 to 967 s each on 16 vCPUs (AMD EPYC, Intel Xeon)."]}